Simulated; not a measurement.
{"formula": "Mg2GaPN4", "space_group": "Pmn2_1", "property": "Pockels effect", "method": {"name": "r²SCAN perturbation theory for χ⁽²⁾, the Raman tensors, the Born charges and the vibrations at Γ, in a clamped cell at 0 K and at low optical frequency", "program": "The DFT code, with our own scripts for combining those by Veithen, Gonze and Ghosez's formula", "known_error": "In our tests on ten bulk crystals with gaps over 1.5 eV in r²SCAN, a main entry was typically 16% from the measured one and 0.6 to 1.3 times it, but three or four times off against films of AlN and GaN, and other entries were rougher."}, "notes": ["r is in Voigt's notation, with x, y and z along a, b and c. Symmetry gives the entries that aren't listed, and all change sign in the inverted crystal.", "Each largest value is over all polarisations of the light and directions of the field. The field's sense, which isn't given, is the one that makes r positive, and its parts' signs follow that.", "A field E changes the refractive index n by −n³rE/2.", "The remaining notes are on the crystal's structure and ground state.", "The gap in r²SCAN is typically 20 to 30% too narrow, by our tests."], "structure": {"cell": {"a": 6.144, "b": 5.633, "c": 5.075}, "sites": [["Mg", "4b", 0.2479, 0.171, 0], ["Ga", "2a", 0, 0.3542, 0.4933], ["P", "2a", 0, 0.6644, 0.9904], ["N", "2a", 0, 0.3924, 0.1112], ["N", "2a", 0, 0.6553, 0.667], ["N", "4b", 0.2226, 0.8126, 0.089]], "relaxed_in": "r²SCAN", "starting_structure": "a calculated one from the Alexandria database"}, "values": {"largest_r_pm_per_V": 0.53, "largest_n3r_pm_per_V": 5.27, "largest_n3r_over_the_permittivity_along_the_field_pm_per_V": 0.58, "of_the_largest_r": {"light_polarised": "along a", "field": "along c", "electrons_part_pm_per_V": -0.13, "ions_part_pm_per_V": 0.67, "clamped_permittivity_along_the_field": 9.11, "vibrations_that_give_most": [{"frequency_cm-1": 422, "part_pm_per_V": 0.39, "kinetic_energy": "55% on Mg, 27% on N and 10% on Ga"}, {"frequency_cm-1": 636, "part_pm_per_V": 0.24, "kinetic_energy": "69% on N and 27% on P"}]}, "r_pm_per_V": {"r13": 0.53, "r33": -0.52, "r51": 0.32, "r23": 0.22, "r42": 0.01}, "electrons_parts_pm_per_V": {"r13": -0.13, "r33": 0.37, "r51": -0.14, "r23": -0.39, "r42": -0.37}, "ions_parts_pm_per_V": {"r13": 0.67, "r33": -0.89, "r51": 0.46, "r23": 0.61, "r42": 0.38}, "refractive_indices_for_light_polarised": {"along a": 2.146, "along b": 2.026, "along c": 2.09}}, "ground_state": {"method": "r²SCAN", "program": "dft", "energy_above_hull_meV_per_atom": 34, "magnetic_order": "none"}, "notes_on_the_results": {"notes": ["The electrons' response keeps r²SCAN's own gap, which is about 3.1 eV on its k-mesh, though a mesh can miss the band edges. The cell is clamped, as above its acoustic resonances, so the part that a piezoelectric strain adds is left out.", "The product n³r is largest for about the same light and field as r.", "The ratio of n³r to the clamped permittivity along the field is largest for about the same light and field as r."]}, "run_times": {"this_property": ["r²SCAN DFPT Raman tensors and χ⁽²⁾ with their ground state (16 atoms, 3×3×3 k-mesh, 180-point k-mesh for the density and further k-points of its own for the field's response): 3.0 min on 16 vCPUs (AMD EPYC).", "r²SCAN DFPT Γ-point phonons, permittivity and Born charges with their ground state (16 atoms, 54 k-points, further k-points of its own for the field's response): 47 s on 16 vCPUs (AMD EPYC).", "Together these used 61 vCPU-minutes."]}}